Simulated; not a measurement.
{"formula": "HfPd2Zn", "space_group": "P4/mmm", "property": "electric field gradients and quadrupole couplings", "method": {"name": "r²SCAN", "program": "our DFT code", "known_error": "In our tests on 74 crystals, 83 quadrupole couplings of various elements lay typically 10% from the measured ones, and within 25% four times in five, though small ones can be far off."}, "notes": ["The gradients are for atoms at rest. Vzz is the tensor's principal value of largest size. A coupling is the size of eQVzz/h, for the isotope's tabulated quadrupole moment Q (Stone, IAEA, INDC(NDS)-0833, 2021).", "Spin–orbit coupling is left out, which can move the gradients at and beside Hf. In our tests it moved some heavy elements' by next to nothing, and Bi's in Bi₂Se₃ by over half.", "The gradient at Pd is what is left of large parts that cancel. In our repeats of gradients over 0.3 × 10²¹ V/m² that passed our other checks, our DFT code's and VASP's sizes differed by over a quarter at 3 of 36 sites of Pd and 12 of 55 of Pt."], "caution": "Some of these results are doubtful; see the notes after them.", "values": {"sites": {"Hf": {"Vzz_1e21_V_per_m2": 2.55, "asymmetry": 0.0, "isotope": "177Hf", "quadrupole_coupling_size_MHz": 208, "highest_NQR_line_MHz": 44.6}, "Pd": {"Vzz_1e21_V_per_m2": -2.99, "asymmetry": 0.0, "isotope": "105Pd", "quadrupole_coupling_size_MHz": 47.7, "highest_NQR_line_MHz": 14.3}, "Zn": {"Vzz_1e21_V_per_m2": -1.58, "asymmetry": 0.0, "Vzz_axis": "along c (towards a neighbouring Hf)", "isotope": "67Zn", "quadrupole_coupling_size_MHz": 4.65, "highest_NQR_line_MHz": 1.4}}}, "structure": {"cell": {"a": 3.291, "c": 5.981}, "sites": [["Hf", "1a", 0, 0, 0], ["Pd", "2h", 0.5, 0.5, 0.2613], ["Zn", "1b", 0, 0, 0.5]], "relaxed_in": "r²SCAN", "starting_structure": "a calculated one from the Alexandria database"}, "ground_state": {"method": "r²SCAN", "program": "our DFT code", "energy_above_hull_meV_per_atom": 68, "magnetic_order": "none"}, "notes_on_the_results": {"notes": ["At Hf and Pd, a coarser mesh of k-points may change the gradient by up to a quarter, or by 0.04 × 10²¹ V/m² where it is small.", "The remaining notes are on the crystal's structure and ground state.", "The crystal lies 68 meV per atom above another structure of this formula, one from OQMD in space group Pmmn."]}, "run_times": {"this_property": ["Our DFT code, r²SCAN single point with electric field gradients (4 atoms, 14,976 k-points): 27 s on 16 vCPUs (Intel Xeon).", "Our DFT code, r²SCAN single point with electric field gradients (4 atoms, 5,832 k-points): 59 s on 4 vCPUs (Intel Xeon).", "Together these used 11 vCPU-minutes."]}}